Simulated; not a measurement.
{"material": "amorphous Y₀.₇P₀.₃O₁.₈ on GaN", "family": "amorphous insulators on GaN and silicon carbide", "design": {"channel": "GaN", "host": "Y", "guest": "P", "share": 0.3, "nitrogen": 0}, "what": "one periodic stack of amorphous Y₀.₇P₀.₃O₁.₈ and GaN(0001), with two interfaces", "formula": "Ga120Y28H18N120O81P12", "method": "Quenched from the melt with the learned potential PET-MAD, and partly relaxed in r²SCAN with the channel's inner planes held. The barriers use this stack's line-up, HSE06 edges for the channel, and dielectric-dependent PBE0 edges for the vibrating glass. The channel is two mirrored halves, whose backs are capped with hydrogen and face each other across a gap.", "check_against_measurements": {"summary": "Barriers for holes were compared with 18 photoemission values from three groups, mostly of simple oxides on GaN. A change of insulator within one group's values was 0.63 eV off, against 1.03 eV for predicting no change, but among the metal oxides alone it was hardly better than predicting no change. Barriers for electrons failed the same check (1.6 eV off, no better than no change), and oxynitrides, the interface's own dipole and the other properties are unchecked.", "properties": {"barrier for holes": {"bar": "missed, with an error in a change of 0.63 eV, where 0.5 was allowed and predicting no change gives 1.03", "least_change_taken_as_resolved": "0.65 eV"}}, "failed": {"barrier for electrons": "an error in a change of 1.63 eV, against a bar of 0.50 and 1.60 for predicting no change"}}, "known_limit": "Against 12 measured cases on GaN and SiC, ten of this method's conduction edges were within about 0.8 eV, as often high as low. MgO's was about 3 eV too low, and that of an oxide of Al and Ti 1.5 eV too high. So a change in the barrier for electrons between insulators was no better than predicting none.", "caveats": ["By our own rule, a cell is partly crystallised if its cations' strongest Bragg peak is over half a perfect crystal's. Glassy ones have 0.15 to 0.4 of it, and some lie between.", "The hybrid's gaps of these glasses can miss those of real films by about 2 eV either way. Silica's is 9.9 eV against a measured 8.9 (Afanas'ev and Stesmans, 2000), and MgO's barriers on GaN are 2.3 eV for holes and 0.1 for electrons, against a measured 1.2 and 2.8 (Supardan and colleagues, 2019)."], "quench_ps": 13.8, "partly_crystallised": false, "strongest_bragg_peak_of_the_cations": 0.227, "barriers_ev": {"electrons": 2.532, "holes": 1.372}, "r2scan_gap_at_one_k_point_ev": 2.071, "largest_force_left_ev_angstrom": 0.293, "structure_from_learned_potential": {"lattice_angstrom": [[9.567, 5.524, 0.0], [-9.567, 5.524, 0.0], [0.0, 0.0, 46.942]], "sites_fractional": [["Ga", 0.001, 0.5025, 0.5985], ["Ga", 0.1736, 0.8338, 0.5951], ["Ga", 0.0062, 0.0059, 0.5992], ["Ga", 0.1674, 0.339, 0.5983], ["Ga", 0.335, 0.6698, 0.5952], ["Ga", 0.3347, 0.1693, 0.5984], ["Ga", 0.4938, 0.4974, 0.5991], ["Ga", 0.6679, 0.8293, 0.5972], ["Ga", 0.5019, 0.0023, 0.5953], ["Ga", 0.6686, 0.3387, 0.6005], ["Ga", 0.8361, 0.6724, 0.5959], ["Ga", 0.8324, 0.1644, 0.5978], ["N", 0.1689, 0.667, 0.5828], ["N", 0.3364, 0.0032, 0.5829], ["N", 0.1692, 0.1726, 0.5843], ["N", 0.3329, 0.5035, 0.5836], ["N", 0.5046, 0.8353, 0.5837], ["N", 0.5025, 0.3357, 0.5849], ["N", 0.6637, 0.6618, 0.5838], ["N", 0.8348, 0.9967, 0.5847], ["N", 0.6678, 0.1712, 0.585], ["N", 0.8325, 0.5026, 0.5846], ["N", 0.0071, 0.8386, 0.5846], ["N", 0.9973, 0.3338, 0.5843], ["Ga", 0.1663, 0.666, 0.5416], ["Ga", 0.3339, 0.0013, 0.5417], ["Ga", 0.1672, 0.1677, 0.5428], ["Ga", 0.3333, 0.4997, 0.5422], ["Ga", 0.501, 0.8335, 0.5419], ["Ga", 0.5009, 0.3338, 0.5432], ["Ga", 0.6655, 0.6651, 0.5423], ["Ga", 0.8339, 0.9996, 0.5427], ["Ga", 0.6675, 0.1685, 0.5427], ["Ga", 0.8327, 0.4995, 0.5428], ["Ga", 0.001, 0.8347, 0.5423], ["Ga", 1.0, 0.3336, 0.5428], ["N", 0.0, 0.5, 0.5287], ["N", 0.1667, 0.8333, 0.5287], ["N", 0.0, 0.0, 0.5287], ["N", 0.1667, 0.3333, 0.5287], ["N", 0.3333, 0.6667, 0.5287], ["N", 0.3333, 0.1667, 0.5287], ["N", 0.5, 0.5, 0.5287], ["N", 0.6667, 0.8333, 0.5287], ["N", 0.5, 0.0, 0.5287], ["N", 0.6667, 0.3333, 0.5287], ["N", 0.8333, 0.6667, 0.5287], ["N", 0.8333, 0.1667, 0.5287], ["Ga", 0.0, 0.5, 0.4871], ["Ga", 0.1667, 0.8333, 0.4871], ["Ga", 0.0, 0.0, 0.4871], ["Ga", 0.1667, 0.3333, 0.4871], ["Ga", 0.3333, 0.6667, 0.4871], ["Ga", 0.3333, 0.1667, 0.4871], ["Ga", 0.5, 0.5, 0.4871], ["Ga", 0.6667, 0.8333, 0.4871], ["Ga", 0.5, 0.0, 0.4871], ["Ga", 0.6667, 0.3333, 0.4871], ["Ga", 0.8333, 0.6667, 0.4871], ["Ga", 0.8333, 0.1667, 0.4871], ["N", 0.1667, 0.6667, 0.4734], ["N", 0.3333, 1.0, 0.4734], ["N", 0.1667, 0.1667, 0.4734], ["N", 0.3333, 0.5, 0.4734], ["N", 0.5, 0.8333, 0.4734], ["N", 0.5, 0.3333, 0.4734], ["N", 0.6667, 0.6667, 0.4734], ["N", 0.8333, 1.0, 0.4734], ["N", 0.6667, 0.1667, 0.4734], ["N", 0.8333, 0.5, 0.4734], ["N", 0.0, 0.8333, 0.4734], ["N", 1.0, 0.3333, 0.4734], ["Ga", 0.1667, 0.6667, 0.4317], ["Ga", 0.3333, 1.0, 0.4317], ["Ga", 0.1667, 0.1667, 0.4317], ["Ga", 0.3333, 0.5, 0.4317], ["Ga", 0.5, 0.8333, 0.4317], ["Ga", 0.5, 0.3333, 0.4317], ["Ga", 0.6667, 0.6667, 0.4317], ["Ga", 0.8333, 1.0, 0.4317], ["Ga", 0.6667, 0.1667, 0.4317], ["Ga", 0.8333, 0.5, 0.4317], ["Ga", 0.0, 0.8333, 0.4317], ["Ga", 1.0, 0.3333, 0.4317], ["N", 0.0, 0.5, 0.4181], ["N", 0.1667, 0.8333, 0.4181], ["N", 0.0, 0.0, 0.4181], ["N", 0.1667, 0.3333, 0.4181], ["N", 0.3333, 0.6667, 0.4181], ["N", 0.3333, 0.1667, 0.4181], ["N", 0.5, 0.5, 0.4181], ["N", 0.6667, 0.8333, 0.4181], ["N", 0.5, 0.0, 0.4181], ["N", 0.6667, 0.3333, 0.4181], ["N", 0.8333, 0.6667, 0.4181], ["N", 0.8333, 0.1667, 0.4181], ["Ga", 0.0, 0.5, 0.3764], ["Ga", 0.1667, 0.8333, 0.3764], ["Ga", 0.0, 0.0, 0.3764], ["Ga", 0.1667, 0.3333, 0.3764], ["Ga", 0.3333, 0.6667, 0.3764], ["Ga", 0.3333, 0.1667, 0.3764], ["Ga", 0.5, 0.5, 0.3764], ["Ga", 0.6667, 0.8333, 0.3764], ["Ga", 0.5, 0.0, 0.3764], ["Ga", 0.6667, 0.3333, 0.3764], ["Ga", 0.8333, 0.6667, 0.3764], ["Ga", 0.8333, 0.1667, 0.3764], ["N", 0.1667, 0.6667, 0.3628], ["N", 0.3333, 1.0, 0.3628], ["N", 0.1667, 0.1667, 0.3628], ["N", 0.3333, 0.5, 0.3628], ["N", 0.5, 0.8333, 0.3628], ["N", 0.5, 0.3333, 0.3628], ["N", 0.6667, 0.6667, 0.3628], ["N", 0.8333, 1.0, 0.3628], ["N", 0.6667, 0.1667, 0.3628], ["N", 0.8333, 0.5, 0.3628], ["N", 0.0, 0.8333, 0.3628], ["N", 1.0, 0.3333, 0.3628], ["H", 0.3333, 1.0, 0.341], ["H", 0.1667, 0.1667, 0.341], ["H", 0.3333, 0.5, 0.341], ["H", 0.5, 0.8333, 0.341], ["H", 0.6667, 0.6667, 0.341], ["H", 0.6667, 0.1667, 0.341], ["H", 0.8333, 0.5, 0.341], ["H", 0.0, 0.8333, 0.341], ["H", 1.0, 0.3333, 0.341], ["Ga", 0.0026, 0.5087, 0.9978], ["Ga", 0.1747, 0.835, 0.0007], ["Ga", 0.0036, 0.9924, 0.9974], ["Ga", 0.1693, 0.3373, 0.0007], ["Ga", 0.3396, 0.6661, 0.9979], ["Ga", 0.3343, 0.1671, 0.0048], ["Ga", 0.4981, 0.4981, 0.9967], ["Ga", 0.6701, 0.8387, 0.9987], ["Ga", 0.5037, 0.0012, 0.007], ["Ga", 0.6689, 0.3336, 0.0009], ["Ga", 0.8252, 0.6653, 0.9981], ["Ga", 0.84, 0.1706, 0.9984], ["N", 0.1728, 0.6665, 0.0131], ["N", 0.3342, 0.0012, 0.0163], ["N", 0.165, 0.1653, 0.013], ["N", 0.3369, 0.501, 0.0135], ["N", 0.5026, 0.8329, 0.0144], ["N", 0.5037, 0.3363, 0.0138], ["N", 0.6616, 0.6666, 0.0126], ["N", 0.8404, 0.0032, 0.0125], ["N", 0.6746, 0.1709, 0.0144], ["N", 0.8328, 0.5011, 0.0125], ["N", 0.0009, 0.8273, 0.0131], ["N", 0.0024, 0.3402, 0.0127], ["Ga", 0.1677, 0.6659, 0.0547], ["Ga", 0.3319, 0.9991, 0.0571], ["Ga", 0.1646, 0.1659, 0.0552], ["Ga", 0.3346, 0.5007, 0.0548], ["Ga", 0.5002, 0.8309, 0.0557], ["Ga", 0.5016, 0.3357, 0.0555], ["Ga", 0.6658, 0.6664, 0.0543], ["Ga", 0.8344, 0.0004, 0.0543], ["Ga", 0.6698, 0.1689, 0.056], ["Ga", 0.8343, 0.5012, 0.0547], ["Ga", 0.9996, 0.8325, 0.0546], ["Ga", 0.0001, 0.3347, 0.0546], ["N", 0.0, 0.5, 0.069], ["N", 0.1667, 0.8333, 0.069], ["N", 0.0, 0.0, 0.069], ["N", 0.1667, 0.3333, 0.069], ["N", 0.3333, 0.6667, 0.069], ["N", 0.3333, 0.1667, 0.069], ["N", 0.5, 0.5, 0.069], ["N", 0.6667, 0.8333, 0.069], ["N", 0.5, 0.0, 0.069], ["N", 0.6667, 0.3333, 0.069], ["N", 0.8333, 0.6667, 0.069], ["N", 0.8333, 0.1667, 0.069], ["Ga", 0.0, 0.5, 0.1107], ["Ga", 0.1667, 0.8333, 0.1107], ["Ga", 0.0, 0.0, 0.1107], ["Ga", 0.1667, 0.3333, 0.1107], ["Ga", 0.3333, 0.6667, 0.1107], ["Ga", 0.3333, 0.1667, 0.1107], ["Ga", 0.5, 0.5, 0.1107], ["Ga", 0.6667, 0.8333, 0.1107], ["Ga", 0.5, 0.0, 0.1107], ["Ga", 0.6667, 0.3333, 0.1107], ["Ga", 0.8333, 0.6667, 0.1107], ["Ga", 0.8333, 0.1667, 0.1107], ["N", 0.1667, 0.6667, 0.1243], ["N", 0.3333, 1.0, 0.1243], ["N", 0.1667, 0.1667, 0.1243], ["N", 0.3333, 0.5, 0.1243], ["N", 0.5, 0.8333, 0.1243], ["N", 0.5, 0.3333, 0.1243], ["N", 0.6667, 0.6667, 0.1243], ["N", 0.8333, 1.0, 0.1243], ["N", 0.6667, 0.1667, 0.1243], ["N", 0.8333, 0.5, 0.1243], ["N", 0.0, 0.8333, 0.1243], ["N", 1.0, 0.3333, 0.1243], ["Ga", 0.1667, 0.6667, 0.166], ["Ga", 0.3333, 1.0, 0.166], ["Ga", 0.1667, 0.1667, 0.166], ["Ga", 0.3333, 0.5, 0.166], ["Ga", 0.5, 0.8333, 0.166], ["Ga", 0.5, 0.3333, 0.166], ["Ga", 0.6667, 0.6667, 0.166], ["Ga", 0.8333, 1.0, 0.166], ["Ga", 0.6667, 0.1667, 0.166], ["Ga", 0.8333, 0.5, 0.166], ["Ga", 0.0, 0.8333, 0.166], ["Ga", 1.0, 0.3333, 0.166], ["N", 0.0, 0.5, 0.1796], ["N", 0.1667, 0.8333, 0.1796], ["N", 0.0, 0.0, 0.1796], ["N", 0.1667, 0.3333, 0.1796], ["N", 0.3333, 0.6667, 0.1796], ["N", 0.3333, 0.1667, 0.1796], ["N", 0.5, 0.5, 0.1796], ["N", 0.6667, 0.8333, 0.1796], ["N", 0.5, 0.0, 0.1796], ["N", 0.6667, 0.3333, 0.1796], ["N", 0.8333, 0.6667, 0.1796], ["N", 0.8333, 0.1667, 0.1796], ["Ga", 0.0, 0.5, 0.2213], ["Ga", 0.1667, 0.8333, 0.2213], ["Ga", 0.0, 0.0, 0.2213], ["Ga", 0.1667, 0.3333, 0.2213], ["Ga", 0.3333, 0.6667, 0.2213], ["Ga", 0.3333, 0.1667, 0.2213], ["Ga", 0.5, 0.5, 0.2213], ["Ga", 0.6667, 0.8333, 0.2213], ["Ga", 0.5, 0.0, 0.2213], ["Ga", 0.6667, 0.3333, 0.2213], ["Ga", 0.8333, 0.6667, 0.2213], ["Ga", 0.8333, 0.1667, 0.2213], ["N", 0.1667, 0.6667, 0.2349], ["N", 0.3333, 1.0, 0.2349], ["N", 0.1667, 0.1667, 0.2349], ["N", 0.3333, 0.5, 0.2349], ["N", 0.5, 0.8333, 0.2349], ["N", 0.5, 0.3333, 0.2349], ["N", 0.6667, 0.6667, 0.2349], ["N", 0.8333, 1.0, 0.2349], ["N", 0.6667, 0.1667, 0.2349], ["N", 0.8333, 0.5, 0.2349], ["N", 0.0, 0.8333, 0.2349], ["N", 1.0, 0.3333, 0.2349], ["H", 0.3333, 1.0, 0.2567], ["H", 0.1667, 0.1667, 0.2567], ["H", 0.3333, 0.5, 0.2567], ["H", 0.5, 0.8333, 0.2567], ["H", 0.6667, 0.6667, 0.2567], ["H", 0.6667, 0.1667, 0.2567], ["H", 0.8333, 0.5, 0.2567], ["H", 0.0, 0.8333, 0.2567], ["H", 1.0, 0.3333, 0.2567], ["O", 0.4948, 0.025, 0.9676], ["Y", 0.8715, 0.0168, 0.9354], ["O", 0.8637, 0.753, 0.7442], ["O", 0.0284, 0.7744, 0.6827], ["O", 0.1557, 0.3641, 0.6368], ["O", 0.2772, 0.5785, 0.8281], ["O", 0.8093, 0.1456, 0.8978], ["O", 0.2184, 0.9611, 0.8759], ["O", 0.7733, 0.4008, 0.8707], ["O", 0.4741, 0.4694, 0.8507], ["O", 0.9516, 0.3276, 0.7339], ["O", 0.6327, 0.5716, 0.8939], ["Y", 0.8223, 0.0831, 0.7376], ["Y", 0.0294, 0.3717, 0.9367], ["Y", 0.0016, 0.736, 0.9409], ["O", 0.7616, 0.5649, 0.8358], ["O", 0.4577, 0.3079, 0.8905], ["O", 0.3625, 0.1646, 0.9638], ["P", 0.3553, 0.8431, 0.6487], ["P", 0.9235, 0.8454, 0.7715], ["O", 0.4613, 0.775, 0.8994], ["Y", 0.3335, 0.4662, 0.7497], ["O", 0.3898, 0.0206, 0.8124], ["Y", 0.5987, 0.6027, 0.8128], ["O", 0.6278, 0.2849, 0.9591], ["O", 0.6777, 0.8608, 0.9599], ["Y", 0.6478, 0.9441, 0.8722], ["Y", 0.6182, 0.1429, 0.7995], ["P", 0.1602, 0.1573, 0.7121], ["O", 0.6684, 0.0796, 0.7082], ["Y", 0.4843, 0.3304, 0.665], ["O", 0.5463, 0.0805, 0.8739], ["P", 0.9956, 0.4078, 0.7057], ["O", 0.2807, 0.8803, 0.7421], ["O", 0.0875, 0.4351, 0.8921], ["O", 0.5216, 0.2381, 0.7493], ["O", 0.903, 0.005, 0.8531], ["O", 0.1791, 0.3485, 0.9615], ["O", 0.148, 0.4171, 0.7858], ["Y", 0.1683, 0.9836, 0.6641], ["O", 0.7903, 0.8366, 0.6807], ["O", 0.8151, 0.1372, 0.6364], ["O", 0.0002, 0.5313, 0.958], ["O", 0.6559, 0.7722, 0.8427], ["P", 0.7416, 0.7399, 0.6551], ["O", 0.7536, 0.8516, 0.9039], ["O", 0.3449, 0.7045, 0.637], ["O", 0.3524, 0.8467, 0.6804], ["O", 0.1421, 0.4358, 0.6978], ["O", 0.8091, 0.1614, 0.7789], ["Y", 0.6623, 0.6591, 0.7157], ["P", 0.6255, 0.3965, 0.7468], ["O", 0.8056, 0.6595, 0.9594], ["Y", 0.4625, 0.0441, 0.7229], ["O", 0.4927, 0.9686, 0.6361], ["O", 0.988, 0.5419, 0.7078], ["P", 0.1416, 0.8033, 0.8797], ["Y", 0.2667, 0.6107, 0.8752], ["O", 0.5289, 0.9505, 0.7661], ["O", 0.0077, 0.5495, 0.635], ["O", 0.6646, 0.446, 0.7153], ["Y", 0.6786, 0.239, 0.9016], ["Y", 0.3191, 0.5208, 0.666], ["O", 0.3403, 0.1568, 0.6366], ["Y", 0.8909, 0.5677, 0.6661], ["O", 0.9143, 0.98, 0.7672], ["Y", 0.0037, 0.191, 0.6607], ["O", 0.0848, 0.1908, 0.9127], ["P", 0.4901, 0.458, 0.8823], ["P", 0.7494, 0.4204, 0.8394], ["O", 0.1552, 0.7269, 0.8541], ["Y", 0.8148, 0.7705, 0.8687], ["Y", 0.2977, 0.296, 0.9332], ["O", 0.7509, 0.4256, 0.7652], ["O", 0.8349, 0.7757, 0.7981], ["Y", 0.9472, 0.4223, 0.7776], ["O", 0.3768, 0.6839, 0.9591], ["O", 0.6323, 0.8322, 0.737], ["O", 0.6737, 0.5913, 0.6694], ["O", 0.6729, 0.3453, 0.6409], ["O", 0.0291, 0.0286, 0.6383], ["O", 0.3867, 0.6905, 0.7588], ["O", 0.0052, 0.1204, 0.7074], ["Y", 0.0141, 0.2194, 0.8722], ["O", 0.8484, 0.3957, 0.8204], ["O", 0.4775, 0.4766, 0.9575], ["Y", 0.3727, 0.8444, 0.9356], ["O", 0.4379, 0.5392, 0.706], ["O", 0.5619, 0.4904, 0.7575], ["O", 0.223, 0.2485, 0.7378], ["O", 0.0093, 0.965, 0.9587], ["O", 0.4441, 0.4716, 0.637], ["O", 0.3733, 0.455, 0.7983], ["Y", 0.8038, 0.9726, 0.8108], ["Y", 0.0698, 0.7613, 0.7286], ["O", 0.6, 0.789, 0.7891], ["O", 0.0767, 0.6357, 0.7676], ["O", 0.6732, 0.0382, 0.8296], ["O", 0.9907, 0.7573, 0.8904], ["O", 0.895, 0.32, 0.6813], ["O", 0.2007, 0.8389, 0.9619], ["O", 0.3773, 0.4777, 0.8992], ["O", 0.4651, 0.1059, 0.9231], ["O", 0.1694, 0.0233, 0.7124], ["O", 0.4799, 0.1522, 0.6841], ["P", 0.4883, 0.1495, 0.9541], ["O", 0.8599, 0.1878, 0.9591], ["Y", 0.5689, 0.6775, 0.9323], ["Y", 0.2531, 0.8241, 0.7853], ["Y", 0.6676, 0.157, 0.6659], ["O", 0.1639, 0.3185, 0.8339], ["O", 0.1958, 0.7525, 0.9055], ["O", 0.2326, 0.2309, 0.6832], ["Y", 0.4047, 0.1227, 0.8525], ["P", 0.2384, 0.44, 0.8129], ["O", 0.8513, 0.7289, 0.6354], ["P", 0.5351, 0.8136, 0.7625], ["O", 0.0747, 0.8794, 0.7743], ["O", 0.648, 0.7735, 0.6363], ["O", 0.5993, 0.3044, 0.8296], ["O", 0.2306, 0.8517, 0.635]]}, "structure_after_r2scan": {"lattice_angstrom": [[9.567, 5.524, 0.0], [-9.567, 5.524, 0.0], [0.0, 0.0, 46.942]], "sites_fractional": [["Ga", 0.999, 0.4978, 0.599], ["Ga", 0.1706, 0.8304, 0.5955], ["Ga", 0.0029, 1.0, 0.5998], ["Ga", 0.1608, 0.3308, 0.5995], ["Ga", 0.3319, 0.6653, 0.5952], ["Ga", 0.3308, 0.1655, 0.599], ["Ga", 0.4881, 0.4921, 0.6001], ["Ga", 0.6657, 0.8242, 0.5981], ["Ga", 0.4987, 0.9971, 0.5959], ["Ga", 0.6634, 0.3331, 0.6015], ["Ga", 0.8322, 0.6673, 0.5963], ["Ga", 0.8273, 0.1594, 0.5988], ["N", 0.1661, 0.6639, 0.583], ["N", 0.334, 0.9995, 0.5834], ["N", 0.165, 0.1673, 0.5846], ["N", 0.3271, 0.4973, 0.5843], ["N", 0.5028, 0.8311, 0.5841], ["N", 0.4991, 0.3322, 0.5853], ["N", 0.6601, 0.6571, 0.5841], ["N", 0.8316, 0.9926, 0.5852], ["N", 0.6636, 0.1667, 0.5854], ["N", 0.8299, 0.4979, 0.5854], ["N", 0.0034, 0.8333, 0.5848], ["N", 0.9933, 0.3283, 0.5848], ["Ga", 0.1659, 0.6657, 0.5418], ["Ga", 0.3337, 0.0011, 0.5421], ["Ga", 0.1666, 0.1672, 0.5431], ["Ga", 0.3324, 0.4986, 0.5426], ["Ga", 0.5011, 0.8332, 0.5421], ["Ga", 0.5005, 0.3335, 0.5436], ["Ga", 0.6649, 0.6645, 0.5426], ["Ga", 0.8336, 0.9992, 0.5432], ["Ga", 0.667, 0.168, 0.5431], ["Ga", 0.8323, 0.4988, 0.5433], ["Ga", 0.0006, 0.8343, 0.5425], ["Ga", 0.9995, 0.3327, 0.5432], ["N", 0.0, 0.5, 0.5287], ["N", 0.1667, 0.8333, 0.5287], ["N", 0.0, 0.0, 0.5287], ["N", 0.1667, 0.3333, 0.5287], ["N", 0.3333, 0.6667, 0.5287], ["N", 0.3333, 0.1667, 0.5287], ["N", 0.5, 0.5, 0.5287], ["N", 0.6667, 0.8333, 0.5287], ["N", 0.5, 0.0, 0.5287], ["N", 0.6667, 0.3333, 0.5287], ["N", 0.8333, 0.6667, 0.5287], ["N", 0.8333, 0.1667, 0.5287], ["Ga", 0.0, 0.5, 0.4871], ["Ga", 0.1667, 0.8333, 0.4871], ["Ga", 0.0, 0.0, 0.4871], ["Ga", 0.1667, 0.3333, 0.4871], ["Ga", 0.3333, 0.6667, 0.4871], ["Ga", 0.3333, 0.1667, 0.4871], ["Ga", 0.5, 0.5, 0.4871], ["Ga", 0.6667, 0.8333, 0.4871], ["Ga", 0.5, 0.0, 0.4871], ["Ga", 0.6667, 0.3333, 0.4871], ["Ga", 0.8333, 0.6667, 0.4871], ["Ga", 0.8333, 0.1667, 0.4871], ["N", 0.1667, 0.6667, 0.4734], ["N", 0.3333, 1.0, 0.4734], ["N", 0.1667, 0.1667, 0.4734], ["N", 0.3333, 0.5, 0.4734], ["N", 0.5, 0.8333, 0.4734], ["N", 0.5, 0.3333, 0.4734], ["N", 0.6667, 0.6667, 0.4734], ["N", 0.8333, 1.0, 0.4734], ["N", 0.6667, 0.1667, 0.4734], ["N", 0.8333, 0.5, 0.4734], ["N", 0.0, 0.8333, 0.4734], ["N", 1.0, 0.3333, 0.4734], ["Ga", 0.1667, 0.6667, 0.4317], ["Ga", 0.3333, 1.0, 0.4317], ["Ga", 0.1667, 0.1667, 0.4317], ["Ga", 0.3333, 0.5, 0.4317], ["Ga", 0.5, 0.8333, 0.4317], ["Ga", 0.5, 0.3333, 0.4317], ["Ga", 0.6667, 0.6667, 0.4317], ["Ga", 0.8333, 1.0, 0.4317], ["Ga", 0.6667, 0.1667, 0.4317], ["Ga", 0.8333, 0.5, 0.4317], ["Ga", 0.0, 0.8333, 0.4317], ["Ga", 1.0, 0.3333, 0.4317], ["N", 0.0, 0.5, 0.4181], ["N", 0.1667, 0.8333, 0.4181], ["N", 0.0, 0.0, 0.4181], ["N", 0.1667, 0.3333, 0.4181], ["N", 0.3333, 0.6667, 0.4181], ["N", 0.3333, 0.1667, 0.4181], ["N", 0.5, 0.5, 0.4181], ["N", 0.6667, 0.8333, 0.4181], ["N", 0.5, 0.0, 0.4181], ["N", 0.6667, 0.3333, 0.4181], ["N", 0.8333, 0.6667, 0.4181], ["N", 0.8333, 0.1667, 0.4181], ["Ga", 0.0, 0.5, 0.3764], ["Ga", 0.1667, 0.8333, 0.3764], ["Ga", 0.0, 0.0, 0.3764], ["Ga", 0.1667, 0.3333, 0.3764], ["Ga", 0.3333, 0.6667, 0.3764], ["Ga", 0.3333, 0.1667, 0.3764], ["Ga", 0.5, 0.5, 0.3764], ["Ga", 0.6667, 0.8333, 0.3764], ["Ga", 0.5, 0.0, 0.3764], ["Ga", 0.6667, 0.3333, 0.3764], ["Ga", 0.8333, 0.6667, 0.3764], ["Ga", 0.8333, 0.1667, 0.3764], ["N", 0.1667, 0.6667, 0.3628], ["N", 0.3333, 1.0, 0.3628], ["N", 0.1667, 0.1667, 0.3628], ["N", 0.3333, 0.5, 0.3628], ["N", 0.5, 0.8333, 0.3628], ["N", 0.5, 0.3333, 0.3628], ["N", 0.6667, 0.6667, 0.3628], ["N", 0.8333, 1.0, 0.3628], ["N", 0.6667, 0.1667, 0.3628], ["N", 0.8333, 0.5, 0.3628], ["N", 0.0, 0.8333, 0.3628], ["N", 1.0, 0.3333, 0.3628], ["H", 0.3333, 1.0, 0.341], ["H", 0.1667, 0.1667, 0.341], ["H", 0.3333, 0.5, 0.341], ["H", 0.5, 0.8333, 0.341], ["H", 0.6667, 0.6667, 0.341], ["H", 0.6667, 0.1667, 0.341], ["H", 0.8333, 0.5, 0.341], ["H", 0.0, 0.8333, 0.341], ["H", 1.0, 0.3333, 0.341], ["Ga", 0.0008, 0.5038, 0.9982], ["Ga", 0.1705, 0.8352, 0.9979], ["Ga", 0.0084, 0.0044, 0.9974], ["Ga", 0.1718, 0.3388, 0.0004], ["Ga", 0.3378, 0.6691, 0.9965], ["Ga", 0.334, 0.1691, 0.0078], ["Ga", 0.4998, 0.5003, 0.9979], ["Ga", 0.6685, 0.8363, 0.9981], ["Ga", 0.5019, 0.003, 0.0022], ["Ga", 0.6679, 0.3367, 0.0019], ["Ga", 0.8316, 0.6723, 0.9982], ["Ga", 0.8366, 0.1697, 0.9967], ["N", 0.17, 0.6678, 0.012], ["N", 0.334, 0.9982, 0.0149], ["N", 0.167, 0.1707, 0.0148], ["N", 0.3365, 0.5056, 0.0132], ["N", 0.5015, 0.8368, 0.0127], ["N", 0.5043, 0.3382, 0.0152], ["N", 0.6657, 0.6691, 0.0129], ["N", 0.8381, 0.0041, 0.0117], ["N", 0.6709, 0.1692, 0.013], ["N", 0.8344, 0.5037, 0.0125], ["N", 0.0046, 0.8365, 0.0125], ["N", 0.0005, 0.3363, 0.0122], ["Ga", 0.1677, 0.6667, 0.054], ["Ga", 0.3325, 0.9973, 0.0563], ["Ga", 0.1641, 0.1668, 0.0561], ["Ga", 0.3344, 0.5015, 0.0546], ["Ga", 0.5001, 0.8324, 0.0547], ["Ga", 0.5022, 0.3366, 0.0563], ["Ga", 0.6665, 0.6669, 0.0544], ["Ga", 0.834, 0.0006, 0.0538], ["Ga", 0.6683, 0.167, 0.0552], ["Ga", 0.8345, 0.5018, 0.0547], ["Ga", 0.0008, 0.834, 0.0542], ["Ga", 0.9995, 0.3337, 0.0543], ["N", 0.0, 0.5, 0.069], ["N", 0.1667, 0.8333, 0.069], ["N", 0.0, 0.0, 0.069], ["N", 0.1667, 0.3333, 0.069], ["N", 0.3333, 0.6667, 0.069], ["N", 0.3333, 0.1667, 0.069], ["N", 0.5, 0.5, 0.069], ["N", 0.6667, 0.8333, 0.069], ["N", 0.5, 0.0, 0.069], ["N", 0.6667, 0.3333, 0.069], ["N", 0.8333, 0.6667, 0.069], ["N", 0.8333, 0.1667, 0.069], ["Ga", 0.0, 0.5, 0.1107], ["Ga", 0.1667, 0.8333, 0.1107], ["Ga", 0.0, 0.0, 0.1107], ["Ga", 0.1667, 0.3333, 0.1107], ["Ga", 0.3333, 0.6667, 0.1107], ["Ga", 0.3333, 0.1667, 0.1107], ["Ga", 0.5, 0.5, 0.1107], ["Ga", 0.6667, 0.8333, 0.1107], ["Ga", 0.5, 0.0, 0.1107], ["Ga", 0.6667, 0.3333, 0.1107], ["Ga", 0.8333, 0.6667, 0.1107], ["Ga", 0.8333, 0.1667, 0.1107], ["N", 0.1667, 0.6667, 0.1243], ["N", 0.3333, 1.0, 0.1243], ["N", 0.1667, 0.1667, 0.1243], ["N", 0.3333, 0.5, 0.1243], ["N", 0.5, 0.8333, 0.1243], ["N", 0.5, 0.3333, 0.1243], ["N", 0.6667, 0.6667, 0.1243], ["N", 0.8333, 1.0, 0.1243], ["N", 0.6667, 0.1667, 0.1243], ["N", 0.8333, 0.5, 0.1243], ["N", 0.0, 0.8333, 0.1243], ["N", 1.0, 0.3333, 0.1243], ["Ga", 0.1667, 0.6667, 0.166], ["Ga", 0.3333, 1.0, 0.166], ["Ga", 0.1667, 0.1667, 0.166], ["Ga", 0.3333, 0.5, 0.166], ["Ga", 0.5, 0.8333, 0.166], ["Ga", 0.5, 0.3333, 0.166], ["Ga", 0.6667, 0.6667, 0.166], ["Ga", 0.8333, 1.0, 0.166], ["Ga", 0.6667, 0.1667, 0.166], ["Ga", 0.8333, 0.5, 0.166], ["Ga", 0.0, 0.8333, 0.166], ["Ga", 1.0, 0.3333, 0.166], ["N", 0.0, 0.5, 0.1796], ["N", 0.1667, 0.8333, 0.1796], ["N", 0.0, 0.0, 0.1796], ["N", 0.1667, 0.3333, 0.1796], ["N", 0.3333, 0.6667, 0.1796], ["N", 0.3333, 0.1667, 0.1796], ["N", 0.5, 0.5, 0.1796], ["N", 0.6667, 0.8333, 0.1796], ["N", 0.5, 0.0, 0.1796], ["N", 0.6667, 0.3333, 0.1796], ["N", 0.8333, 0.6667, 0.1796], ["N", 0.8333, 0.1667, 0.1796], ["Ga", 0.0, 0.5, 0.2213], ["Ga", 0.1667, 0.8333, 0.2213], ["Ga", 0.0, 0.0, 0.2213], ["Ga", 0.1667, 0.3333, 0.2213], ["Ga", 0.3333, 0.6667, 0.2213], ["Ga", 0.3333, 0.1667, 0.2213], ["Ga", 0.5, 0.5, 0.2213], ["Ga", 0.6667, 0.8333, 0.2213], ["Ga", 0.5, 0.0, 0.2213], ["Ga", 0.6667, 0.3333, 0.2213], ["Ga", 0.8333, 0.6667, 0.2213], ["Ga", 0.8333, 0.1667, 0.2213], ["N", 0.1667, 0.6667, 0.2349], ["N", 0.3333, 1.0, 0.2349], ["N", 0.1667, 0.1667, 0.2349], ["N", 0.3333, 0.5, 0.2349], ["N", 0.5, 0.8333, 0.2349], ["N", 0.5, 0.3333, 0.2349], ["N", 0.6667, 0.6667, 0.2349], ["N", 0.8333, 1.0, 0.2349], ["N", 0.6667, 0.1667, 0.2349], ["N", 0.8333, 0.5, 0.2349], ["N", 0.0, 0.8333, 0.2349], ["N", 1.0, 0.3333, 0.2349], ["H", 0.3333, 1.0, 0.2567], ["H", 0.1667, 0.1667, 0.2567], ["H", 0.3333, 0.5, 0.2567], ["H", 0.5, 0.8333, 0.2567], ["H", 0.6667, 0.6667, 0.2567], ["H", 0.6667, 0.1667, 0.2567], ["H", 0.8333, 0.5, 0.2567], ["H", 0.0, 0.8333, 0.2567], ["H", 1.0, 0.3333, 0.2567], ["O", 0.4861, 0.0383, 0.9597], ["Y", 0.852, 0.9953, 0.934], ["O", 0.8334, 0.7239, 0.746], ["O", 0.0337, 0.7592, 0.6837], ["O", 0.1378, 0.3367, 0.6385], ["O", 0.244, 0.5972, 0.8182], ["O", 0.7885, 0.1125, 0.8975], ["O", 0.2, 0.943, 0.8768], ["O", 0.6996, 0.3322, 0.873], ["O", 0.4027, 0.4982, 0.8545], ["O", 0.9155, 0.3018, 0.7363], ["O", 0.5771, 0.5303, 0.8925], ["Y", 0.7837, 0.0576, 0.7397], ["Y", 0.0299, 0.3551, 0.935], ["Y", 0.9945, 0.684, 0.9369], ["O", 0.6988, 0.5176, 0.8406], ["O", 0.3913, 0.2806, 0.8748], ["O", 0.3497, 0.1647, 0.9681], ["P", 0.3476, 0.8306, 0.6489], ["P", 0.8808, 0.8138, 0.7739], ["O", 0.4273, 0.7327, 0.8968], ["Y", 0.2942, 0.436, 0.7454], ["O", 0.3516, 0.9847, 0.8168], ["Y", 0.5544, 0.5785, 0.8131], ["O", 0.6234, 0.2954, 0.9614], ["O", 0.6666, 0.844, 0.9592], ["Y", 0.6216, 0.9134, 0.8735], ["Y", 0.5591, 0.1017, 0.796], ["P", 0.1211, 0.1211, 0.7149], ["O", 0.6404, 0.0606, 0.7084], ["Y", 0.4696, 0.3211, 0.667], ["O", 0.5045, 0.0182, 0.8923], ["P", 0.9757, 0.3864, 0.7089], ["O", 0.2523, 0.8568, 0.7497], ["O", 0.0547, 0.4191, 0.8904], ["O", 0.4773, 0.194, 0.7497], ["O", 0.865, 0.9947, 0.8511], ["O", 0.1767, 0.3389, 0.9613], ["O", 0.1102, 0.3991, 0.7818], ["Y", 0.1675, 0.9765, 0.6661], ["O", 0.7828, 0.8128, 0.6821], ["O", 0.7987, 0.1247, 0.6372], ["O", 0.9918, 0.506, 0.9581], ["O", 0.6275, 0.7522, 0.8424], ["P", 0.735, 0.7207, 0.656], ["O", 0.7252, 0.8198, 0.9035], ["O", 0.3385, 0.6937, 0.6368], ["O", 0.3448, 0.8269, 0.6807], ["O", 0.1291, 0.4209, 0.7047], ["O", 0.7694, 0.1363, 0.7821], ["Y", 0.6403, 0.6252, 0.7158], ["P", 0.5803, 0.3532, 0.7478], ["O", 0.8365, 0.6831, 0.9596], ["Y", 0.4234, 0.0015, 0.7222], ["O", 0.4848, 0.9582, 0.6369], ["O", 0.967, 0.5205, 0.71], ["P", 0.1172, 0.784, 0.8766], ["Y", 0.2393, 0.5753, 0.8692], ["O", 0.5192, 0.9271, 0.761], ["O", 0.0123, 0.5318, 0.6363], ["O", 0.6296, 0.4041, 0.7167], ["Y", 0.6748, 0.208, 0.91], ["Y", 0.2939, 0.5023, 0.6658], ["O", 0.3275, 0.1535, 0.6371], ["Y", 0.8952, 0.5587, 0.6664], ["O", 0.8667, 0.9457, 0.7697], ["Y", 0.9803, 0.1606, 0.6621], ["O", 0.0532, 0.1732, 0.9101], ["P", 0.4281, 0.4311, 0.881], ["P", 0.7046, 0.3803, 0.8416], ["O", 0.127, 0.7169, 0.8492], ["Y", 0.7687, 0.722, 0.8692], ["Y", 0.2407, 0.2269, 0.9337], ["O", 0.6981, 0.3778, 0.7683], ["O", 0.7858, 0.7362, 0.7993], ["Y", 0.9012, 0.3942, 0.7801], ["O", 0.3656, 0.6905, 0.9574], ["O", 0.614, 0.798, 0.7356], ["O", 0.6651, 0.5702, 0.6698], ["O", 0.659, 0.3315, 0.6419], ["O", 0.017, 0.0087, 0.6389], ["O", 0.3629, 0.6623, 0.7513], ["O", 0.9682, 0.0894, 0.71], ["Y", 0.9822, 0.2036, 0.8696], ["O", 0.8298, 0.3909, 0.8259], ["O", 0.4855, 0.4816, 0.9598], ["Y", 0.3614, 0.8415, 0.9289], ["O", 0.416, 0.4976, 0.7026], ["O", 0.5172, 0.4483, 0.7571], ["O", 0.1845, 0.2121, 0.7407], ["O", 0.0368, 0.0306, 0.9588], ["O", 0.4312, 0.4628, 0.6378], ["O", 0.3352, 0.4457, 0.797], ["Y", 0.7502, 0.9453, 0.8115], ["Y", 0.0481, 0.7432, 0.7319], ["O", 0.5536, 0.7541, 0.7878], ["O", 0.0271, 0.6083, 0.7708], ["O", 0.6114, 0.0103, 0.8325], ["O", 0.9657, 0.7338, 0.8873], ["O", 0.8878, 0.3015, 0.6829], ["O", 0.1846, 0.8289, 0.9582], ["O", 0.3279, 0.4291, 0.9049], ["O", 0.4521, 0.1853, 0.9222], ["O", 0.1317, 0.9881, 0.7154], ["O", 0.4413, 0.1226, 0.6842], ["P", 0.4778, 0.1741, 0.9534], ["O", 0.8407, 0.179, 0.9564], ["Y", 0.5317, 0.6519, 0.9317], ["Y", 0.1906, 0.7851, 0.794], ["Y", 0.649, 0.1448, 0.6671], ["O", 0.131, 0.3531, 0.8343], ["O", 0.1733, 0.7257, 0.9008], ["O", 0.1953, 0.1937, 0.686], ["Y", 0.4081, 0.0903, 0.8578], ["P", 0.2039, 0.4476, 0.8084], ["O", 0.8449, 0.7087, 0.6364], ["P", 0.5069, 0.781, 0.7588], ["O", 0.0323, 0.8549, 0.7792], ["O", 0.6473, 0.7613, 0.6369], ["O", 0.5668, 0.2643, 0.8276], ["O", 0.2247, 0.8431, 0.6357]]}, "definitions": "The barrier for holes is the channel's valence edge less the insulator's, and that for electrons is the insulator's conduction edge less the channel's. By our own rule, the glass's valence edge passes over one filled level for every 20 anions, which in oxides usually puts it 0.2 to 0.7 eV under the highest, and with nitrogen can put it further. Its conduction edge passes over up to as many empty levels that are spread over fewer than ten atoms.", "run_times": ["r²SCAN and HSE06 on the channel's crystal (4 atoms): 11 s on 16 vCPUs (Intel Xeon).", "melt, quench and vibrations of the glass with PET-MAD, 6 runs (101 atoms): 1,452 to 2,289 s each on 4 vCPUs (AMD EPYC).", "r²SCAN relaxation of the glass in the DFT code, 6 runs (101 atoms): 129 to 437 s each on 16 vCPUs (AMD EPYC).", "levels of the glass in the DFT code, once with HSE06 and twice with dielectric-dependent PBE0, 6 runs (101 atoms): 184 to 382 s each on 16 vCPUs (AMD EPYC).", "melt and quench of the insulator on the channel with PET-MAD, 10 runs (289 atoms): 930 to 1,934 s each on 16 vCPUs (AMD EPYC, Intel Xeon).", "r²SCAN relaxation of the stack in the DFT code, 10 runs (379 atoms): 433 to 1,016 s each on 16 vCPUs (AMD EPYC, Intel Xeon)."]}